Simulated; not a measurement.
{"formula": "LiCuMnO4", "space_group": "Imma", "property": "magnetic ground state among collinear orders", "method": {"name": "r²SCAN+U (U = 1.7 eV on Mn)", "program": "dft", "known_error": "On oxides and halides with a U in our tests, it told rightly whether a magnet has a net moment or is an antiferromagnet in 158 of 184, missed measured ordered moments by 0.3 μB on average, and gave an order to 10 of 11 that really have none. Its competing phases and elements may have used any of our builds. Put on one zero, their energies agreed within 0.13 meV per atom in nine of ten, but about one magnetic run in fifty ended in another state."}, "notes": ["The moments are spins alone, and a site's is that within a sphere whose radius is about 0.4 of its atom's shortest bond.", "A label such as O1 counts that element's sites, in the structure's order."], "caution": "Some of these results are doubtful; see the notes after them.", "structure": {"cell": {"a": 5.724, "b": 5.801, "c": 8.202}, "sites": [["Li", "4e", 0, 0.25, 0.6207], ["Cu", "4a", 0, 0, 0], ["Mn", "4c", 0.25, 0.25, 0.25], ["O", "8h", 0, 0.031, 0.2434], ["O", "8i", 0.2308, 0.25, 0.0203]], "relaxed_in": "r²SCAN+U (U = 1.7 eV on Mn)", "starting_structure": "a calculated one from the Materials Project"}, "values": {"magnetic_order": "ferrimagnetic", "kind_of_order_is_decided_in_this_method": true, "net_moment_μB_per_formula_unit": 1.0, "magnetisation_T": 0.17, "site_moments_μB": {"Cu": -1.0, "Mn": 2.65, "O1": -0.19, "O2": -0.31}, "list_of_orders": [{"order": "the ground state's order (spins opposed in none of the Mn–Mn pairs at 2.86 Å, all of the Cu–Mn pairs at 2.89 Å and none of the Cu–Cu pairs at 2.91 Å)", "energy_meV_per_magnetic_atom": -68}, {"order": "spins opposed in none of the Mn–Mn pairs at 2.86 Å, half of the Cu–Mn pairs at 2.89 Å and none of the Cu–Cu pairs at 2.91 Å", "energy_meV_per_magnetic_atom": -52}, {"order": "spins opposed in none of the Mn–Mn pairs at 2.86 Å, 3/4 of the Cu–Mn pairs at 2.89 Å and half of the Cu–Cu pairs at 2.91 Å", "energy_meV_per_magnetic_atom": -51}, {"order": "spins opposed in all of the Mn–Mn pairs at 2.86 Å, half of the Cu–Mn pairs at 2.89 Å and none of the Cu–Cu pairs at 2.91 Å", "energy_meV_per_magnetic_atom": -46}, {"order": "parallel spins", "energy_meV_per_magnetic_atom": 0}]}, "ground_state": {"method": "r²SCAN+U", "program": "dft", "energy_above_hull_meV_per_atom": 0}, "notes_on_the_results": {"notes": ["By their coarse meshes of k-points, the list's energies can be several meV off.", "Spins are parallel out to 2.86 Å, and opposed in all of the Cu–Mn pairs at 2.89 Å and in none of the Cu–Cu pairs at 2.90 Å.", "This is the lowest state found from 18 collinear starts. The list's distances and energies, per Cu or Mn atom, are from rougher runs with fewer k-points, on the structure relaxed from parallel spins. With the two compared states relaxed and with the full k-points, this state lies 69 meV per Cu or Mn atom below parallel spins. The list leaves out further states, from −50 up.", "The electrons with a U may settle in several states, and this is the lowest that a search found in this cell.", "The crystal has moments on Cu, which has no U, and in our tests on such compounds the gap in r²SCAN+U was typically a third of HSE06's."]}}